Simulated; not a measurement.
{"formula": "Ga2Te2S", "space_group": "Cc", "property": "electric field gradients and quadrupole couplings", "method": {"name": "r²SCAN+rVV10", "program": "dft", "known_error": "In our tests on 74 crystals, 83 quadrupole couplings of various elements lay typically 10% from the measured ones, and within 25% four times in five, though small ones can be far off."}, "notes": ["The gradients are for atoms at rest. Vzz is the tensor's principal value of largest size. A coupling is the size of eQVzz/h, for the isotope's tabulated quadrupole moment Q (Stone, IAEA, INDC(NDS)-0833, 2021). A site's number counts its element's sites in the structure's order.", "Spin–orbit coupling is left out, which can move the gradients at and beside Te. In our tests it moved some heavy elements' by next to nothing, and Bi's in Bi₂Se₃ by over half.", "The remaining notes are on the crystal's structure and ground state.", "The gap in r²SCAN+rVV10 is typically 20 to 30% too narrow, by our tests.", "With spin–orbit coupling a gap in r²SCAN+rVV10 is usually too narrow, so it needn't be nearer the real one than the gap without."], "values": {"sites": {"Ga1": {"Vzz_1e21_V_per_m2": -5.89, "asymmetry": 0.24, "Vzz_axis": "towards a neighbouring S", "isotope": "69Ga", "quadrupole_coupling_size_MHz": 24.4, "highest_NQR_line_MHz": 12.3}, "Ga2": {"Vzz_1e21_V_per_m2": -6.01, "asymmetry": 0.29, "Vzz_axis": "towards a neighbouring S", "isotope": "69Ga", "quadrupole_coupling_size_MHz": 24.9, "highest_NQR_line_MHz": 12.6}, "Te1": {"Vzz_1e21_V_per_m2": -26.7, "asymmetry": 0.11}, "Te2": {"Vzz_1e21_V_per_m2": -24.9, "asymmetry": 0.21}, "S": {"Vzz_1e21_V_per_m2": -14.1, "asymmetry": 0.59, "isotope": "33S", "quadrupole_coupling_size_MHz": 23.7, "highest_NQR_line_MHz": 12.5}}}, "structure": {"cell": {"a": 12.125, "b": 6.953, "c": 7.892, "beta": 120.95}, "sites": [["Ga", "4a", 0, 0.0535, 0], ["Ga", "4a", 0.151, 0.3874, 0.4987], ["Te", "4a", 0.0086, 0.4153, 0.1098], ["Te", "4a", 0.3525, 0.3875, 0.1133], ["S", "4a", 0.1899, 0.0906, 0.6217]], "relaxed_in": "r²SCAN+rVV10", "starting_structure": "a calculated one from the Open Quantum Materials Database"}, "ground_state": {"method": "r²SCAN+rVV10", "program": "dft", "energy_above_hull_meV_per_atom": 33, "magnetic_order": "none"}, "notes_on_the_results": {"notes": ["By Löwdin's projections, Ga1's p orbital along the axis of Vzz holds 0.61 electrons, and the two across it 0.61 each on average; Ga2's p orbital along the axis of Vzz holds 0.61 electrons, and the two across it 0.62 each on average. These counts move charge from anions to cations, so they compare only between sites with like neighbours, and to about 0.03 electron. In our tests an imbalance of under 0.2 electron followed the gradient poorly."]}, "run_times": {"this_property": ["r²SCAN+rVV10 single point with electric field gradients (10 atoms, 135 k-points): 12 s on 16 vCPUs (AMD EPYC).", "r²SCAN+rVV10 single point (10 atoms, 135 k-points): 16 s on 16 vCPUs (AMD EPYC).", "Together these used 7.5 vCPU-minutes."]}}